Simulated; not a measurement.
{"formula": "Mg2Pd3Sn3", "space_group": "P6_3/mcm", "property": "electric field gradients and quadrupole couplings", "method": {"name": "r²SCAN", "program": "our DFT code", "known_error": "In our tests on 74 crystals, 83 quadrupole couplings of various elements lay typically 10% from the measured ones, and within 25% four times in five, though small ones can be far off."}, "notes": ["The gradients are for atoms at rest. Vzz is the tensor's principal value of largest size. A coupling is the size of eQVzz/h, for the isotope's tabulated quadrupole moment Q (Stone, IAEA, INDC(NDS)-0833, 2021).", "Spin–orbit coupling is left out, which can move the gradients at and beside Sn. In our tests it moved some heavy elements' by next to nothing, and Bi's in Bi₂Se₃ by over half.", "The gradient at Pd is what is left of large parts that cancel. In our repeats of gradients over 0.3 × 10²¹ V/m² that passed our other checks, our DFT code's and VASP's sizes differed by over a quarter at 3 of 36 sites of Pd and 12 of 55 of Pt.", "The remaining notes are on the crystal's structure and ground state.", "r²SCAN puts grey tin, the reference for Sn, about 0.1 eV per atom too far below white tin, the metal (against the real difference in Mehl et al., arXiv:2010.07168). So a metal's formation energy can be about 0.1 eV too high for each Sn atom, as our fit to measured intermetallics also finds, with a wide scatter. That changes its energy above the hull only where elemental Sn is a competing phase."], "caution": "Some of these results are doubtful; see the notes after them.", "values": {"sites": {"Mg": {"Vzz_1e21_V_per_m2": -0.21, "asymmetry": 0.0, "Vzz_axis": "along c (towards a neighbouring Mg)", "isotope": "25Mg", "quadrupole_coupling_size_MHz": 0.996, "highest_NQR_line_MHz": 0.299}, "Pd": {"Vzz_1e21_V_per_m2": 3.32, "asymmetry": 0.01, "isotope": "105Pd", "quadrupole_coupling_size_MHz": 52.9, "highest_NQR_line_MHz": 15.9}, "Sn": {"Vzz_1e21_V_per_m2": 17.8, "asymmetry": 0.57}}}, "structure": {"cell": {"a": 7.927, "c": 5.771}, "sites": [["Mg", "4d", "1/3", "2/3", 0], ["Pd", "6g", 0.3778, 0, 0.25], ["Sn", "6g", 0.7181, 0, 0.25]], "relaxed_in": "r²SCAN", "starting_structure": "a calculated one from the Alexandria database"}, "ground_state": {"method": "r²SCAN", "program": "our DFT code", "energy_above_hull_meV_per_atom": 103, "magnetic_order": "none"}, "notes_on_the_results": {"notes": ["At Mg, a coarser mesh of k-points changes the gradient by 19%.", "At Pd and Sn, a coarser mesh of k-points may change the gradient by up to a quarter, or by 0.04 × 10²¹ V/m² where it is small."]}, "run_times": {"this_property": ["Our DFT code, r²SCAN single point with electric field gradients, 2 runs (16 atoms): 13 s (441 k-points) and 19 s (704 k-points) on 16 vCPUs (Intel Xeon)."]}}